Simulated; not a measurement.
{"series": "Gases in amorphous WO₃", "what_changes": "the gas", "about": "These values are gathered from the members' own records, and the series may have further members that aren't given here. A pair of members is compared in the methods that have both. The methods disagree on it if two put it in opposite orders, each by more than any stated margin, and it's otherwise too close to tell if one is within that margin. Signs are counted likewise. A percentage is null where the mean size is within the margin. Agreement between methods doesn't show that they're right.", "quantities": [{"quantity": "the energy of solution at the lowest site, above the free gas, in eV", "methods_and_checks": ["Plane-wave PAW DFT in VASP 6.6.1, at Γ, as medians over up to five periodic amorphous cells of about 100 to 150 atoms, each with one whole, neutral molecule or atom of the gas. The cells were quenched by a learned potential, or built by bond switching with an assumed chemistry, and then relaxed by DFT. A learned potential proposed the sites and paths, with N₂ standing in for O₂ and NO, and r²SCAN+rVV10 converged those that decide. The other methods are single points at its structures, and r²SCAN alone lacks long-range dispersion. There is no zero-point or thermal term. Only the whole gas is followed. One that reacts with a film may be held more tightly, or pass through in another form, which these values leave out. r²SCAN+rVV10's medians, with zero-point energy, were compared with measurements by marks that were set beforehand. For He, Ne, H₂, O₂, Ar and N₂ in plain, melt-quenched amorphous SiO₂ they're 0.07 eV from silica glass's heats of solution on average, and five bind too strongly. That passes the mark of 0.1 eV, but is 64% of their mean size, so it shows little more than that they're small. SiO₂ of ordinary density that was built by bond switching does the same. No other member was checked."], "members": [{"member": "He", "note": "In 3 of 3 cells, r²SCAN+rVV10 gives -0.03, -0.01 and -0.02. Doubts: the film settled round the gas.", "r²SCAN+rVV10": -0.02, "rev-vdW-DF2": -0.03, "PBE0-D3(BJ)": -0.04, "r²SCAN": 0.0}, {"member": "Ar", "note": "In 3 of 3 cells, r²SCAN+rVV10 gives -0.26, -0.25 and -0.28. Doubts: the film settled round the gas.", "r²SCAN+rVV10": -0.26, "rev-vdW-DF2": -0.22, "PBE0-D3(BJ)": -0.24, "r²SCAN": -0.08}, {"member": "H₂", "note": "In 3 of 3 cells, r²SCAN+rVV10 gives -0.13, -0.12 and -0.16. Doubts: a relaxation is unfinished.", "r²SCAN+rVV10": -0.13, "rev-vdW-DF2": -0.11, "PBE0-D3(BJ)": -0.14, "r²SCAN": -0.07}, {"member": "H₂O", "note": "In 3 of 3 cells, r²SCAN+rVV10 gives -1.42, -1.52 and -1.40. Doubts: a relaxation failed; the film settled round the gas.", "r²SCAN+rVV10": -1.42, "rev-vdW-DF2": -1.27, "PBE0-D3(BJ)": -1.35, "r²SCAN": -1.26}, {"member": "N₂", "note": "In 3 of 3 cells, r²SCAN+rVV10 gives -0.33, -0.33 and -0.40. Doubts: the film settled round the gas.", "r²SCAN+rVV10": -0.33, "rev-vdW-DF2": -0.26, "PBE0-D3(BJ)": -0.31, "r²SCAN": -0.11}, {"member": "O₂", "note": "In 3 of 3 cells, r²SCAN+rVV10 gives -0.31, -0.29 and -0.34.", "r²SCAN+rVV10": -0.31, "rev-vdW-DF2": -0.24, "PBE0-D3(BJ)": -0.22, "r²SCAN": -0.1}], "agreement": {"margin": 0.05, "all methods but r²SCAN": {"on_each_member's_sign": {"agree": 5, "disagree": 0, "too_close_to_tell": 1}, "on_each_pair's_order": {"agree": 12, "disagree": 0, "too_close_to_tell": 3}}, "all methods": {"on_each_member's_sign": {"agree": 5, "disagree": 0, "too_close_to_tell": 1}, "on_each_pair's_order": {"agree": 9, "disagree": 0, "too_close_to_tell": 6}}, "rev-vdW-DF2 against r²SCAN+rVV10": {"on_each_member's_sign": {"agree": 5, "disagree": 0, "too_close_to_tell": 1}, "on_each_pair's_order": {"agree": 12, "disagree": 0, "too_close_to_tell": 3}, "mean_difference": 0.0567, "mean_absolute_difference_as_percent_of_the_mean_size": 14.6, "mean_absolute_difference_in_changes_between_members_as_percent_of_their_mean_size": 12.8}, "PBE0-D3(BJ) against r²SCAN+rVV10": {"on_each_member's_sign": {"agree": 5, "disagree": 0, "too_close_to_tell": 1}, "on_each_pair's_order": {"agree": 13, "disagree": 0, "too_close_to_tell": 2}, "mean_difference": 0.0283, "mean_absolute_difference_as_percent_of_the_mean_size": 9.3, "mean_absolute_difference_in_changes_between_members_as_percent_of_their_mean_size": 10.3}, "r²SCAN against r²SCAN+rVV10": {"on_each_member's_sign": {"agree": 5, "disagree": 0, "too_close_to_tell": 1}, "on_each_pair's_order": {"agree": 9, "disagree": 0, "too_close_to_tell": 6}, "mean_difference": 0.142, "mean_absolute_difference_as_percent_of_the_mean_size": 34.4, "mean_absolute_difference_in_changes_between_members_as_percent_of_their_mean_size": 19.2}}}, {"quantity": "the barrier to permeation, which is the highest energy on the lowest endless path minus the free gas's, in eV", "methods_and_checks": ["Plane-wave PAW DFT in VASP 6.6.1, at Γ, as medians over up to five periodic amorphous cells of about 100 to 150 atoms, each with one whole, neutral molecule or atom of the gas. The cells were quenched by a learned potential, or built by bond switching with an assumed chemistry, and then relaxed by DFT. A learned potential proposed the sites and paths, with N₂ standing in for O₂ and NO, and r²SCAN+rVV10 converged those that decide. The other methods are single points at its structures, and r²SCAN alone lacks long-range dispersion. There is no zero-point or thermal term. Only the whole gas is followed. One that reacts with a film may be held more tightly, or pass through in another form, which these values leave out. r²SCAN+rVV10's medians, with zero-point energy, were compared with measurements by marks that were set beforehand. Plain, melt-quenched amorphous SiO₂ passes, against silica glass. For He, Ne, H₂, O₂, Ar and N₂ the barriers to diffusion are off by 0.11 eV (14%) on average, and the permeabilities, at 200 to 1,000 °C, by a factor of 5. With Kr too, the permeabilities' activation energies are off by 0.16 eV (19%). Ar's barriers are too high, and O₂'s and N₂'s too low. SiO₂ of ordinary density that was built by bond switching is too open: its permeabilities are about 30 times too high, and their activation energies just miss their mark of 25%. A looser set of four barriers to diffusion, whose real films may differ from these cells, is off by 44%, and misses its mark of 35%. He's in amorphous ZrSiO₄ is within 1%, and water's is too low by under 10% in SiO₂ and by about a quarter in porous SiCOH, but H₂'s in hydrogenated carbon is six times too high. Against membranes that probably have pores or defects, with no mark, the activation energies of He and H₂ in SiC:H are six to eight times too high, and in the most methylated SiCOH, He's is about 20% too high and CO₂'s a third of the measured one. So a deposited film may pass a gas far more easily than these cells do. No other member was checked."], "members": [{"member": "He", "note": "In 3 of 3 cells, r²SCAN+rVV10 gives -0.01, -0.01 and -0.01. Doubts: the film settled round the gas; a cell's value is only a lower bound; a lower path may have been missed.", "r²SCAN+rVV10": -0.01, "rev-vdW-DF2": -0.02, "PBE0-D3(BJ)": -0.02, "r²SCAN": 0.0}, {"member": "Ar", "note": "In 3 of 3 cells, r²SCAN+rVV10 gives -0.09, -0.11 and -0.12. Doubts: a cell's value may be too low; the film settled round the gas; a lower path may have been missed.", "r²SCAN+rVV10": -0.11, "rev-vdW-DF2": -0.07, "PBE0-D3(BJ)": -0.09, "r²SCAN": 0.04}, {"member": "H₂", "note": "In 3 of 3 cells, r²SCAN+rVV10 gives -0.06, -0.05 and -0.03. Doubts: a lower path may have been missed; a relaxation is unfinished.", "r²SCAN+rVV10": -0.05, "rev-vdW-DF2": -0.06, "PBE0-D3(BJ)": -0.07, "r²SCAN": -0.01}, {"member": "H₂O", "note": "In 3 of 3 cells, r²SCAN+rVV10 gives -0.24, -0.40 and -0.32. Doubts: a relaxation failed; a cell's highest top wasn't reached; a cell's value may be too low; a lower path may have been missed; the film settled round the gas.", "r²SCAN+rVV10": -0.32, "rev-vdW-DF2": -0.27, "PBE0-D3(BJ)": -0.3, "r²SCAN": -0.21}, {"member": "N₂", "note": "In 3 of 3 cells, r²SCAN+rVV10 gives -0.16, -0.15 and -0.15. Doubts: a lower path may have been missed; a relaxation failed; the film settled round the gas; a cell's highest top wasn't reached.", "r²SCAN+rVV10": -0.15, "rev-vdW-DF2": -0.13, "PBE0-D3(BJ)": -0.18, "r²SCAN": -0.03}, {"member": "O₂", "note": "In 3 of 3 cells, r²SCAN+rVV10 gives -0.15, -0.18 and -0.15. Doubts: a relaxation failed; a lower path may have been missed; a cell's value may be too low.", "r²SCAN+rVV10": -0.15, "rev-vdW-DF2": -0.13, "PBE0-D3(BJ)": -0.14, "r²SCAN": -0.04}], "agreement": {"margin": 0.05, "all methods but r²SCAN": {"on_each_member's_sign": {"agree": 4, "disagree": 0, "too_close_to_tell": 2}, "on_each_pair's_order": {"agree": 9, "disagree": 0, "too_close_to_tell": 6}}, "all methods": {"on_each_member's_sign": {"agree": 1, "disagree": 0, "too_close_to_tell": 5}, "on_each_pair's_order": {"agree": 5, "disagree": 0, "too_close_to_tell": 10}}, "rev-vdW-DF2 against r²SCAN+rVV10": {"on_each_member's_sign": {"agree": 4, "disagree": 0, "too_close_to_tell": 2}, "on_each_pair's_order": {"agree": 9, "disagree": 0, "too_close_to_tell": 6}, "mean_difference": 0.0183, "mean_absolute_difference_as_percent_of_the_mean_size": 19.0, "mean_absolute_difference_in_changes_between_members_as_percent_of_their_mean_size": 23.8}, "PBE0-D3(BJ) against r²SCAN+rVV10": {"on_each_member's_sign": {"agree": 4, "disagree": 0, "too_close_to_tell": 2}, "on_each_pair's_order": {"agree": 10, "disagree": 0, "too_close_to_tell": 5}, "mean_difference": -0.00167, "mean_absolute_difference_as_percent_of_the_mean_size": 13.9, "mean_absolute_difference_in_changes_between_members_as_percent_of_their_mean_size": 20.6}, "r²SCAN against r²SCAN+rVV10": {"on_each_member's_sign": {"agree": 1, "disagree": 0, "too_close_to_tell": 5}, "on_each_pair's_order": {"agree": 5, "disagree": 0, "too_close_to_tell": 10}, "mean_difference": 0.09, "mean_absolute_difference_as_percent_of_the_mean_size": 68.4, "mean_absolute_difference_in_changes_between_members_as_percent_of_their_mean_size": 49.7}}}, {"quantity": "the barrier to diffusion, which is the highest energy on the lowest endless path minus the lowest site's, in eV", "methods_and_checks": ["Plane-wave PAW DFT in VASP 6.6.1, at Γ, as medians over up to five periodic amorphous cells of about 100 to 150 atoms, each with one whole, neutral molecule or atom of the gas. The cells were quenched by a learned potential, or built by bond switching with an assumed chemistry, and then relaxed by DFT. A learned potential proposed the sites and paths, with N₂ standing in for O₂ and NO, and r²SCAN+rVV10 converged those that decide. The other methods are single points at its structures, and r²SCAN alone lacks long-range dispersion. There is no zero-point or thermal term. Only the whole gas is followed. One that reacts with a film may be held more tightly, or pass through in another form, which these values leave out. r²SCAN+rVV10's medians, with zero-point energy, were compared with measurements by marks that were set beforehand. Plain, melt-quenched amorphous SiO₂ passes, against silica glass. For He, Ne, H₂, O₂, Ar and N₂ the barriers to diffusion are off by 0.11 eV (14%) on average, and the permeabilities, at 200 to 1,000 °C, by a factor of 5. With Kr too, the permeabilities' activation energies are off by 0.16 eV (19%). Ar's barriers are too high, and O₂'s and N₂'s too low. SiO₂ of ordinary density that was built by bond switching is too open: its permeabilities are about 30 times too high, and their activation energies just miss their mark of 25%. A looser set of four barriers to diffusion, whose real films may differ from these cells, is off by 44%, and misses its mark of 35%. He's in amorphous ZrSiO₄ is within 1%, and water's is too low by under 10% in SiO₂ and by about a quarter in porous SiCOH, but H₂'s in hydrogenated carbon is six times too high. Against membranes that probably have pores or defects, with no mark, the activation energies of He and H₂ in SiC:H are six to eight times too high, and in the most methylated SiCOH, He's is about 20% too high and CO₂'s a third of the measured one. So a deposited film may pass a gas far more easily than these cells do. No other member was checked."], "members": [{"member": "He", "note": "In 3 of 3 cells, r²SCAN+rVV10 gives 0.02, 0.00 and 0.01. Doubts: the film settled round the gas; a cell's value is only a lower bound; a lower path may have been missed.", "r²SCAN+rVV10": 0.01, "rev-vdW-DF2": 0.02, "PBE0-D3(BJ)": 0.02, "r²SCAN": 0.01}, {"member": "Ar", "note": "In 3 of 3 cells, r²SCAN+rVV10 gives 0.17, 0.15 and 0.16. Doubts: a cell's value may be too low; the film settled round the gas; a lower path may have been missed.", "r²SCAN+rVV10": 0.16, "rev-vdW-DF2": 0.15, "PBE0-D3(BJ)": 0.17, "r²SCAN": 0.14}, {"member": "H₂", "note": "In 3 of 3 cells, r²SCAN+rVV10 gives 0.07, 0.08 and 0.12. Doubts: a lower path may have been missed; a relaxation is unfinished.", "r²SCAN+rVV10": 0.08, "rev-vdW-DF2": 0.04, "PBE0-D3(BJ)": 0.07, "r²SCAN": 0.06}, {"member": "H₂O", "note": "In 3 of 3 cells, r²SCAN+rVV10 gives 1.17, 1.12 and 1.08. Doubts: a relaxation failed; a cell's highest top wasn't reached; a cell's value may be too low; a lower path may have been missed; the film settled round the gas.", "r²SCAN+rVV10": 1.12, "rev-vdW-DF2": 0.98, "PBE0-D3(BJ)": 1.0, "r²SCAN": 1.05}, {"member": "N₂", "note": "In 3 of 3 cells, r²SCAN+rVV10 gives 0.17, 0.18 and 0.24. Doubts: a lower path may have been missed; a relaxation failed; the film settled round the gas; a cell's highest top wasn't reached.", "r²SCAN+rVV10": 0.18, "rev-vdW-DF2": 0.12, "PBE0-D3(BJ)": 0.12, "r²SCAN": 0.09}, {"member": "O₂", "note": "In 3 of 3 cells, r²SCAN+rVV10 gives 0.16, 0.11 and 0.18. Doubts: a relaxation failed; a lower path may have been missed; a cell's value may be too low.", "r²SCAN+rVV10": 0.16, "rev-vdW-DF2": 0.11, "PBE0-D3(BJ)": 0.07, "r²SCAN": 0.06}], "agreement": {"margin": 0.05, "all methods but r²SCAN": {"on_each_member's_sign": {"agree": 4, "disagree": 0, "too_close_to_tell": 2}, "on_each_pair's_order": {"agree": 8, "disagree": 0, "too_close_to_tell": 7}}, "all methods": {"on_each_member's_sign": {"agree": 4, "disagree": 0, "too_close_to_tell": 2}, "on_each_pair's_order": {"agree": 8, "disagree": 0, "too_close_to_tell": 7}}, "rev-vdW-DF2 against r²SCAN+rVV10": {"on_each_member's_sign": {"agree": 4, "disagree": 0, "too_close_to_tell": 2}, "on_each_pair's_order": {"agree": 11, "disagree": 0, "too_close_to_tell": 4}, "mean_difference": -0.0483, "mean_absolute_difference_as_percent_of_the_mean_size": 18.1, "mean_absolute_difference_in_changes_between_members_as_percent_of_their_mean_size": 15.6}, "PBE0-D3(BJ) against r²SCAN+rVV10": {"on_each_member's_sign": {"agree": 5, "disagree": 0, "too_close_to_tell": 1}, "on_each_pair's_order": {"agree": 8, "disagree": 0, "too_close_to_tell": 7}, "mean_difference": -0.0433, "mean_absolute_difference_as_percent_of_the_mean_size": 17.5, "mean_absolute_difference_in_changes_between_members_as_percent_of_their_mean_size": 17.1}, "r²SCAN against r²SCAN+rVV10": {"on_each_member's_sign": {"agree": 5, "disagree": 0, "too_close_to_tell": 1}, "on_each_pair's_order": {"agree": 8, "disagree": 0, "too_close_to_tell": 7}, "mean_difference": -0.05, "mean_absolute_difference_as_percent_of_the_mean_size": 17.5, "mean_absolute_difference_in_changes_between_members_as_percent_of_their_mean_size": 13.0}}}]}